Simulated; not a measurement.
{"formula": "BiSbSe3", "space_group": "Pnma", "property": "point defect", "of": {"defect": "Bi on Sb's site"}, "method": {"name": "HSE06 supercell at one k-point, with the atoms held where r²SCAN+rVV10 left them after a search in PBEsol, and corrected for its size", "program": "VASP 6.6.1, with our DFT code for the band gap and the permittivities, and pydefect 0.10.1 for the correction", "known_error": "This sort of defect wasn't checked systematically, but donors' levels deeper than 0.1 eV were 0.3 eV from measured ones on average, and anion vacancies' 0.5 eV."}, "notes": ["Charges from +2 to −2 were calculated, in a supercell of 60 atoms whose images lie 11.6 Å apart. There, at one mean-value k-point, away from Γ, VASP relaxed 16 defect structures with PBEsol, and then, with r²SCAN+rVV10, the best at each charge that the defect held. A relaxation stops, often at its first step in the second functional, once it is predicted to gain under 4 meV more in the first or 8 meV in the second, and that gain is counted. One that runs out of steps may have up to 50 meV left. The size correction (after Kumagai and Oba) uses a static permittivity of 16 to 128 by axis.", "An electron that might trap itself beside it wasn't sought. Only the nearest neighbours are listed, so longer bonds may be left out.", "The remaining notes are on the crystal's structure and ground state.", "The ground state's band edges weren't searched for again with spin–orbit coupling, so its gap with that may be too wide. The ground state's two gaps alone don't show whether spin–orbit coupling has inverted the bands.", "Without spin–orbit coupling, the gap in r²SCAN+rVV10 of a compound of Pb, Bi or Po can be far wider than the real one, as it is in PbTe and Bi₂Te₃.", "With spin–orbit coupling a gap in r²SCAN+rVV10 is usually too narrow, unless the bands are inverted, so it needn't be nearer the real one than the gap without."], "caution": "Some of these results are doubtful; see the notes after them.", "structure": {"cell": {"a": 11.902, "b": 4.065, "c": 11.578}, "sites": [["Bi", "4c", 0.0098, 0.25, 0.1671], ["Sb", "4c", 0.3517, 0.25, 0.9546], ["Se", "4c", 0.0543, 0.25, 0.6293], ["Se", "4c", 0.2105, 0.25, 0.3049], ["Se", "4c", 0.3728, 0.25, 0.5556]], "relaxed_in": "r²SCAN+rVV10", "starting_structure": "a calculated one from the Materials Project"}, "values": {"host_band_gap_eV": 1.34, "stable_charges": [2, 0], "further_charges_may_be_stable": true, "transition_levels": [{"charges": "+2/0", "above_valence_band_eV": 0.11, "below_conduction_band_eV": 1.22}]}, "ground_state": {"method": "r²SCAN+rVV10", "program": "our DFT code", "energy_above_hull_meV_per_atom": 5, "magnetic_order": "none"}, "notes_on_the_results": {"notes": ["VASP then ran HSE06 on two of the defect's structures and on the perfect cell, with the atoms held. Those are the states that were stable in r²SCAN or might become so, and the hybrid hasn't tested any other charge. The valence-band top is the perfect cell's highest level, moved by r²SCAN's step from its k-point to the true top, and the gap of 1.3 eV is HSE06's by our DFT code. These values leave out spin–orbit coupling, which narrows the ground state's gap by 0.29 eV.", "As the Fermi level rises through the gap, the defect's charge goes from +2 to 0. (+2/0) lies 0.11 eV above the valence-band top and 1.22 eV below the conduction-band bottom. It takes more than one electron at once, and there the charge +1 lies at most 0.11 eV higher (which is what a free hole adds to the charge of 0), so the size of any negative U isn't known. No negative state was found to be stable in the gap.", "Counting from the valence-band top, the study from r²SCAN+rVV10's energies, in the same gap, has no level in the gap.", "At a charge of 0, it has 5 Se at 2.72 to 3.10 Å, where Sb had 5 Se at 2.60 to 3.08 Å. At a charge of +2, it has 7 Se at 2.83 to 3.28 Å, where Sb had 5 Se at 2.60 to 3.08 Å, and lies 0.8 Å off the site, and 2 Se atoms have moved 0.7 to 0.8 Å towards the defect's site, and two Se have formed a bond of 2.41 Å.", "That near the valence-band top, and at so high a charge, (+2/0) may not lie in the gap at all, given the error of the correction for the cell's size."]}, "run_times": {"this_property": ["Our DFT code, r²SCAN single point (20 atoms, 20 k-points): 20 s on 4 vCPUs (Intel Xeon 6975P-C).", "Our DFT code, r²SCAN single point (20 atoms, 84 k-points): 15 s on 16 vCPUs (AMD EPYC).", "Our DFT code, r²SCAN single point with band energies, 3 runs (20 atoms, 20 k-points): from 13 s (bands at 22 k-points) to 21 s (bands at 54 k-points) on 16 vCPUs (AMD EPYC), summing to 50 s.", "Our DFT code, r²SCAN single point with band energies, 3 runs (20 atoms): from 18 s (20 k-points, bands at 10 k-points) to 28 s (32 k-points, bands at 4 k-points) on 4 vCPUs, summing to 72 s.", "Our DFT code, HSE06 single point with band energies (20 atoms, 32 k-points, bands at 3 k-points): 4.4 min on 32 vCPUs (AMD EPYC).", "Our DFT code, r²SCAN DFPT Γ-point phonons, permittivity and Born charges with their ground state (20 atoms, 40 k-points, further k-points of its own for the field's response): 49 min on 4 vCPUs (AMD EPYC 7R43).", "pydefect, finite-size charge corrections, 15 runs: 2 to 4 s each on 4 vCPUs, summing to 47 s.", "Its runs, timed or not, include those on the perfect crystal, and the semilocal search for the defect's structures."]}}